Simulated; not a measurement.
{"formula": "NiScON", "space_group": "P4/mmm", "property": "dielectric response", "method": {"name": "r²SCAN finite displacements for the vibrations and the Born charges, by forces and Berry phases, and PBEsol+U (U = 6.2 eV on Ni) perturbation theory for the electronic permittivity, at 0 K, in its magnetic order and averaged over that order's domains", "program": "dft", "known_error": "In our tests on magnetic insulators, nearly all with a U, PBEsol's electronic permittivity on its own structures was typically 17% above the measured one (17 crystals, whose mean errors ran from 5 to 40%), and in CrN, where it stood in as it does here, both permittivities were about 35% above those of one measured film."}, "notes": ["The indices and the reflectance, at normal incidence, hold well below the gap and above the vibrations, and the polarisability is by Clausius and Mossotti's relation. A single permittivity is a mean over directions, and the single index and the reflectance follow from the mean electronic permittivity. The principal indices are listed lowest first, and the birefringence is their spread.", "Tensors have x along a and y in the plane of a and b, and a Born tensor is that of the atom at its site's listed position, with a row for each direction of the field.", "The listed frequencies are harmonic, at Γ and transverse, with each degenerate set given once. Stability away from Γ wasn't calculated.", "The remaining notes are on the crystal's structure and ground state.", "r²SCAN can choose the wrong magnetic order, or give one to a crystal that really has none."], "caution": "Some of these results are doubtful; see the notes after them.", "values": {"static_permittivity": 26.6, "electronic_permittivity": 8.99, "ionic_permittivity": 17.6, "refractive_index": 3.0, "principal_refractive_indices": [2.747, 3.117, 3.117], "birefringence": 0.371, "reflectance_below_the_gap": 0.25, "electronic_polarisability_Å3_per_formula_unit": 7.09, "static_permittivity_tensor": [[32.0, 0, 0], [0, 32.0, 0], [0, 0, 15.8]], "electronic_permittivity_tensor": [[9.72, 0, 0], [0, 9.72, 0], [0, 0, 7.54]], "born_charges_e": [{"site": "Ni", "mean": 1.89, "tensor": [[1.98, 0, 0], [0, 1.98, 0], [0, 0, 1.71]]}, {"site": "Sc", "mean": 4.17, "tensor": [[4.43, 0, 0], [0, 4.43, 0], [0, 0, 3.65]]}, {"site": "O", "mean": -2.56, "tensor": [[-2.54, 0, 0], [0, -2.54, 0], [0, 0, -2.6]]}, {"site": "N", "mean": -3.5, "tensor": [[-3.87, 0, 0], [0, -3.87, 0], [0, 0, -2.76]]}], "infrared_active_frequencies_cm-1": [164, 268, 277, 410, 442, 557], "permittivity_that_each_adds": [0.01, 0.18, 9.94, 4.94, 2.49, 0.09], "other_optical_frequencies_cm-1": [], "highest_polar_longitudinal_frequency_cm-1": 644}, "structure": {"cell": {"a": 3.103, "c": 4.241}, "sites": [["Ni", "1a", 0, 0, 0], ["Sc", "1d", 0.5, 0.5, 0.5], ["O", "1c", 0.5, 0.5, 0], ["N", "1b", 0, 0, 0.5]], "relaxed_in": "r²SCAN", "starting_structure": "a calculated one from the Open Quantum Materials Database"}, "ground_state": {"method": "r²SCAN", "program": "dft", "energy_above_hull_meV_per_atom": 252, "magnetic_order": "antiferromagnetic"}, "notes_on_the_results": {"notes": ["Perturbation theory here doesn't take r²SCAN with spin, so the electronic permittivity is PBEsol+U's, on the same structure. HSE06 gave no electronic permittivity. The response to a field didn't converge with the k-points of our usual mesh, and no finer one was run. So PBEsol stood in for HSE06, with a U of 6.2 eV on Ni. In our tests PBEsol+U's value was 8 to 34% above HSE06's in seven magnets, and 81% in one with a narrow gap, so it doesn't compare well with another crystal's in HSE06.", "Of the 17.6 that the ions add to the mean permittivity, 9.94 comes from the vibration at 277 cm⁻¹ (kinetic energy 82% O and 12% Sc), 4.94 from that at 410 cm⁻¹ (83% N and 11% Sc) and 2.49 from that at 442 cm⁻¹ (62% N, 18% O and 11% Sc). The lowest vibration that adds 0.1 or more is at 268 cm⁻¹ (51% Sc and 46% Ni), and adds 0.18. The polar vibrations' mean frequency, weighted by what each adds and taken over inverse squares, is 318 cm⁻¹.", "The lowest optical vibration's kinetic energy is 51% Ni and 43% Sc, and the highest one's 68% O and 27% N.", "With so narrow a gap the electronic permittivity can be far off.", "Whether it has a gap depends on its magnetic state, since it is a metal in at least one other that was tried.", "The structure's symmetry forbids piezoelectricity.", "For comparison, the crystal was relaxed again and calculated wholly in PBEsol, with a U of 6.2 eV on Ni. Its volume there is 0.3% smaller. Its gap on the k-mesh is then 0.89 eV. That gives a mean electronic permittivity of 9.01 and a static one of 28.8, with the lowest vibration at 169 cm⁻¹. That relaxation, and any run in PBEsol with phonons or Berry phases, count in this record's times, but not in its values.", "A separate calculation in HSE06, on the structure that is given, and free to go on to a finer k-mesh, gave a mean electronic permittivity of 6.71.", "The remaining notes are on the crystal's structure and ground state.", "Without a U, the gap in r²SCAN of a compound with moments on an open d shell can be several times too narrow."]}, "run_times": {"this_property": ["r²SCAN finite-difference Γ-point phonons with their ground state (8 atoms, 432 k-points, spin-polarised): 1.8 min on 16 vCPUs (AMD EPYC).", "r²SCAN single point with Berry-phase polarisation, 3 runs (8 atoms, 588 k-points, spin-polarised): 20 to 31 s each on 4 vCPUs (AMD EPYC), summing to 81 s.", "r²SCAN single point with Berry-phase polarisation, 6 runs (8 atoms, 588 k-points, spin-polarised): 14 to 32 s each on 16 vCPUs (AMD EPYC), summing to 2.0 min.", "HSE06 single point (8 atoms, 96 k-points, spin-polarised): 14 s on 16 vCPUs (AMD EPYC).", "HSE06 DFPT permittivity and Born charges with their ground state (8 atoms, 96 k-points, spin-polarised): 17 min on 16 vCPUs (AMD EPYC).", "PBEsol+U single point, 2 runs (8 atoms, spin-polarised): 8 s (120 k-points) and 13 s (432 k-points) on 4 vCPUs (AMD EPYC).", "PBEsol+U single point (8 atoms, 432 k-points, spin-polarised): 7 s on 4 vCPUs (AMD EPYC).", "PBEsol+U single point with band energies (8 atoms, 432 k-points, bands at 247 k-points, spin-polarised): 8 s on 16 vCPUs (AMD EPYC).", "PBEsol+U single point with band energies (8 atoms, 432 k-points, bands at 4 k-points, spin-polarised): 12 s on 4 vCPUs (AMD EPYC).", "PBEsol+U DFPT permittivity and Born charges with their ground state (8 atoms, 250 k-points, 1,458-point k-mesh for the density and further k-points of its own for the field's response, spin-polarised): 2.6 min on 16 vCPUs (AMD EPYC).", "PBEsol+U relaxation (8 atoms, 240 k-points, spin-polarised, 5 steps): 17 s on 4 vCPUs (AMD EPYC).", "PBEsol+U single point with band energies (8 atoms, 432 k-points, bands at 247 k-points, spin-polarised): 11 s on 16 vCPUs (AMD EPYC).", "PBEsol+U single point with band energies (8 atoms, 432 k-points, bands at 4 k-points, spin-polarised): 12 s on 4 vCPUs (AMD EPYC).", "PBEsol+U DFPT Γ-point phonons, permittivity and Born charges with their ground state (8 atoms, 250 k-points, 1,458-point k-mesh for the density and further k-points of its own for the field's response, spin-polarised): 3.1 min on 16 vCPUs (AMD EPYC).", "Together these used 7.4 vCPU-hours."]}}